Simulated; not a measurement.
{"formula": "Co3Al3Si4", "space_group": "Im-3m", "property": "phonon spectrum", "method": {"name": "harmonic phonons by finite displacements in r²SCAN", "program": "The DFT code for the forces and phonopy 4.13 for the interpolation, with our own scripts for the force constants and sums", "known_error": "In our tests on crystals that r²SCAN makes metals without moments, the entropy at 298 K was typically 2% from the measured one and at worst 13% too low (13 crystals), the highest optical frequency at Γ, without any longitudinal shift, typically 4% and at worst 14% (14), and the zone's boundary wasn't tested."}, "notes": ["The force constants are from frozen waves at 3 distinct wavevectors, on a superlattice that is at least 13 Å across.", "The electrons are smeared by 0.15 eV, which weakens any anomaly that comes from the Fermi surface.", "The sums over the modes are given whether or not the crystal survives to each temperature, and leave out anharmonicity, thermal expansion and the electrons' part.", "The k-points can move a metal's low modes far: in our tests a denser mesh raised one by half in one metal, and made a large imaginary one real in another.", "An instability that the Fermi surface causes between the calculated wavevectors could be missed, as could a weak one to a uniform strain.", "The Debye temperature is that of a Debye spectrum with the same mean frequency, and can lie far from the usual one, which rests on the sound waves.", "The dispersion's lines are in the reciprocal axes of the conventional cell, and run from Γ up to the wave that doubles the primitive cell. A point with * is interpolated, which is least sure for the lowest branches, and can make a real mode imaginary.", "The remaining notes are on the crystal's structure and ground state.", "r²SCAN puts the magnetic metals Cr, Fe and Co too low in energy beside many of their compounds, so one that has been made can seem unstable, most of all where that element is among its competing phases."], "values": {"has_imaginary_modes": false, "highest_frequency_cm-1": 450, "optical_frequencies_at_gamma_cm-1": [122, 122, 122, 181, 197, 197, 197, 207, 207, 207, 210, 210, 210, 224, 224, 228, 228, 228, 251, 251, 251, 253, 253, 253, 271, 271, 274, 274, 274, 276, 276, 276, 297, 297, 297, 310, 310, 310, 320, 334, 345, 345, 345, 358, 358, 358, 365, 365, 365, 370, 370, 412, 416, 416, 416, 417, 417], "frequencies_at_zone_boundary_cm-1": {"H": [101, 101, 101, 125, 125, 125, 146, 146, 146, 166, 166, 166, 179, 179, 179, 214, 214, 218, 218, 218, 234, 234, 234, 244, 244, 244, 250, 250, 268, 274, 274, 274, 276, 290, 290, 290, 308, 308, 308, 332, 332, 332, 339, 344, 344, 344, 352, 352, 352, 370, 370, 387, 387, 387, 404, 404, 410, 410, 410, 450], "N": [108, 113, 117, 120, 125, 138, 140, 153, 157, 168, 172, 183, 188, 194, 195, 197, 203, 216, 216, 218, 230, 238, 244, 249, 251, 254, 256, 266, 271, 281, 282, 282, 284, 285, 289, 297, 302, 304, 310, 314, 315, 316, 335, 335, 349, 351, 357, 361, 363, 374, 376, 382, 385, 390, 398, 399, 412, 417, 430, 430]}, "dispersion_cm-1": {"(ζ, 0, 0)": {"ζ = 0": [0, 0, 0, 122, 122, 122, 181, 197, 197, 197, 207, 207, 207, 210, 210, 210, 224, 224, 228, 228, 228, 251, 251, 251, 253, 253, 253, 271, 271, 274, 274, 274, 276, 276, 276, 297, 297, 297, 310, 310, 310, 320, 334, 345, 345, 345, 358, 358, 358, 365, 365, 365, 370, 370, 412, 416, 416, 416, 417, 417], "ζ = 1/2*": [73, 73, 114, 128, 128, 153, 162, 162, 162, 166, 173, 173, 175, 190, 198, 198, 216, 223, 223, 230, 232, 235, 235, 241, 256, 258, 260, 269, 269, 273, 273, 280, 288, 288, 288, 293, 299, 301, 301, 316, 316, 322, 340, 343, 343, 346, 361, 361, 362, 366, 376, 376, 383, 389, 393, 410, 413, 413, 416, 438], "ζ = 1": [101, 101, 101, 125, 125, 125, 146, 146, 146, 166, 166, 166, 179, 179, 179, 214, 214, 218, 218, 218, 234, 234, 234, 244, 244, 244, 250, 250, 268, 274, 274, 274, 276, 290, 290, 290, 308, 308, 308, 332, 332, 332, 339, 344, 344, 344, 352, 352, 352, 370, 370, 387, 387, 387, 404, 404, 410, 410, 410, 450]}, "(ζ, ζ, 0)": {"ζ = 0": [0, 0, 0, 122, 122, 122, 181, 197, 197, 197, 207, 207, 207, 210, 210, 210, 224, 224, 228, 228, 228, 251, 251, 251, 253, 253, 253, 271, 271, 274, 274, 274, 276, 276, 276, 297, 297, 297, 310, 310, 310, 320, 334, 345, 345, 345, 358, 358, 358, 365, 365, 365, 370, 370, 412, 416, 416, 416, 417, 417], "ζ = 1/4*": [51, 66, 105, 123, 126, 127, 170, 172, 178, 178, 180, 181, 201, 201, 205, 208, 209, 214, 226, 229, 230, 241, 247, 251, 256, 262, 264, 264, 264, 277, 278, 283, 283, 285, 290, 292, 294, 295, 308, 310, 314, 315, 340, 342, 343, 346, 360, 360, 364, 366, 368, 375, 382, 384, 397, 405, 414, 417, 425, 427], "ζ = 1/2": [108, 113, 117, 120, 125, 138, 140, 153, 157, 168, 172, 183, 188, 194, 195, 197, 203, 216, 216, 218, 230, 238, 244, 249, 251, 254, 256, 266, 271, 281, 282, 282, 284, 285, 289, 297, 302, 304, 310, 314, 315, 316, 335, 335, 349, 351, 357, 361, 363, 374, 376, 382, 385, 390, 398, 399, 412, 417, 430, 430]}, "(ζ, ζ, ζ)": {"ζ = 0": [0, 0, 0, 122, 122, 122, 181, 197, 197, 197, 207, 207, 207, 210, 210, 210, 224, 224, 228, 228, 228, 251, 251, 251, 253, 253, 253, 271, 271, 274, 274, 274, 276, 276, 276, 297, 297, 297, 310, 310, 310, 320, 334, 345, 345, 345, 358, 358, 358, 365, 365, 365, 370, 370, 412, 416, 416, 416, 417, 417], "ζ = 1/2*": [109, 109, 124, 124, 124, 128, 143, 143, 143, 184, 184, 184, 194, 194, 197, 197, 197, 216, 233, 233, 233, 242, 248, 248, 251, 251, 251, 255, 255, 255, 274, 274, 292, 292, 292, 304, 304, 304, 310, 310, 310, 313, 338, 338, 338, 359, 359, 359, 385, 385, 385, 387, 387, 387, 391, 397, 397, 428, 428, 428], "ζ = 1": [101, 101, 101, 125, 125, 125, 146, 146, 146, 166, 166, 166, 179, 179, 179, 214, 214, 218, 218, 218, 234, 234, 234, 244, 244, 244, 250, 250, 268, 274, 274, 274, 276, 290, 290, 290, 308, 308, 308, 332, 332, 332, 339, 344, 344, 344, 352, 352, 352, 370, 370, 387, 387, 387, 404, 404, 410, 410, 410, 450]}}, "density_of_states": {"bin_width_cm-1": 25, "percent_of_modes": [0, 0, 1, 1, 5, 5, 6, 7, 8, 8, 10, 11, 9, 6, 8, 8, 6, 2, 0]}, "mean_frequency_cm-1": 271, "mean_frequency_by_element_cm-1": {"Co": 257, "Al": 256, "Si": 293}, "debye_temperature_of_the_mean_frequency_K": 520, "widest_gap_cm-1": 0, "zero_point_energy_meV_per_atom": 50.4, "vibrational_free_energy_meV_per_atom": {"50 K": 50, "100 K": 49, "200 K": 40, "298 K": 21, "600 K": -75, "1000 K": -260}, "vibrational_entropy_J_per_K_mol_atoms": {"50 K": 0.7, "100 K": 4.3, "200 K": 13.9, "298 K": 21.8, "600 K": 37.9, "1000 K": 50.3}, "isochoric_heat_capacity_J_per_K_mol_atoms": {"50 K": 2.2, "100 K": 9.1, "200 K": 18.1, "298 K": 21.4, "600 K": 24.0, "1000 K": 24.6}, "isochoric_specific_heat_at_298_K_J_per_g_K": 0.579, "mean_on_site_force_constant_N_per_m": {"Co": 253, "Al": 122, "Si": 153}, "rms_displacement_along_one_axis_at_298_K_Å": {"Co": 0.06, "Al": 0.089, "Si": 0.073}, "rms_displacement_along_one_axis_at_0_K_Å": {"Co": 0.036, "Al": 0.054, "Si": 0.048}}, "structure": {"cell": {"a": 8.037}, "sites": [["Co", "12e", 0.3349, 0, 0], ["Al", "12d", 0.25, 0, 0.5], ["Si", "16f", 0.1608, 0.1608, 0.1608]], "relaxed_in": "r²SCAN", "starting_structure": "a calculated one from the Materials Project"}, "ground_state": {"method": "r²SCAN", "program": "dft", "energy_above_hull_meV_per_atom": 41, "magnetic_order": "none"}, "notes_on_the_results": {"notes": ["The zone's boundary is listed only where a wave doubles the cell. The softest mode there has 70% of its kinetic energy on Al and 23% on Co. Al moves furthest.", "The spectrum has no gap wider than 6 cm⁻¹."]}, "run_times": {"this_property": ["r²SCAN single point (20 atoms, 432 k-points): 51 s on 4 vCPUs (Intel Xeon).", "r²SCAN single point, 17 runs: from 81 s (20 atoms, 432 k-points) to 3.8 min (40 atoms, 6×6×6 k-mesh) on 16 vCPUs (Intel Xeon), summing to 45 min.", "phonopy, phonon spectrum and thermal properties from given force constants (20 atoms): 2 s on 4 vCPUs (AMD EPYC).", "phonopy, phonon density of states from given force constants (20 atoms): 2 s on 4 vCPUs (AMD EPYC).", "phonopy, phonon dispersion from given force constants (20 atoms): 2 s on 4 vCPUs (AMD EPYC).", "Together these used 12 vCPU-hours."]}}